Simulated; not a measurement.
{"material": "amorphous Sn₅₂Ga₃₁W₁₇ oxide", "nominal_atomic_percent": {"Ga": 10.28, "O": 66.83, "Sn": 17.25, "W": 5.64}, "how_its_cells_were_made": "The learned potential PET-MAD-S 1.6 cooled 6 melts of about 99 atoms (starting temperature 3200 to 4000 K) at 71 to 87 K/ps, with its pressure corrected to DFT's, to 45% of their starting temperature, and then to 300 K in a few ps. VASP, in r²SCAN+rVV10 without spin, then relaxed each glass's atoms and volume at 0 K. Springs kept the hot anions from pairing. So fast a quench leaves more disorder than a real glass has, and the composition may really crystallise or unmix.", "cell": "Number 1 of 6. One cell's values scatter about the glass's.", "atoms_in_the_cell": {"Ga": 10, "O": 67, "Sn": 17, "W": 6}, "structure": {"method": "A learned potential's quench, last relaxed in r²SCAN+rVV10 by our DFT code.", "cubic_cell_side_angstrom": 10.896, "positions_angstrom": {"Ga": [[9.64, 10.26, 2.58], [2.77, 4.66, 0.29], [10.37, 6.04, 10.51], [1.69, 5.87, 5.98], [1.24, 0.76, 9.2], [8.19, 7.68, 0.94], [2.06, 9.5, 6.75], [3.88, 8.84, 4.6], [2.92, 7.89, 9.66], [1.82, 5.02, 8.54]], "O": [[4.61, 7.1, 5.0], [3.66, 2.97, 0.88], [3.0, 7.71, 3.02], [4.94, 4.28, 4.01], [8.74, 5.96, 6.88], [9.77, 7.22, 9.18], [2.32, 9.76, 4.87], [9.85, 0.74, 1.28], [6.14, 3.68, 10.1], [2.11, 5.13, 4.29], [9.43, 3.42, 0.34], [8.73, 3.44, 7.55], [9.45, 8.35, 6.53], [9.19, 9.2, 0.93], [8.88, 0.4, 6.12], [0.31, 10.19, 6.8], [6.87, 2.58, 1.3], [10.85, 1.67, 7.83], [2.45, 0.25, 7.85], [7.73, 10.72, 2.94], [7.17, 7.56, 10.27], [0.55, 7.33, 0.56], [5.98, 5.49, 7.83], [0.47, 2.12, 10.23], [3.88, 5.32, 1.69], [5.18, 9.66, 3.6], [10.52, 0.19, 4.07], [7.04, 8.83, 5.23], [10.2, 5.6, 4.79], [3.99, 9.0, 6.63], [6.91, 7.92, 2.27], [4.3, 0.84, 5.8], [4.58, 3.42, 6.5], [6.61, 2.0, 5.06], [1.65, 1.75, 2.26], [7.73, 4.26, 5.04], [1.16, 4.43, 1.27], [3.15, 3.89, 9.29], [6.36, 10.47, 7.74], [6.75, 7.97, 7.67], [7.05, 10.51, 10.58], [10.11, 2.78, 5.52], [0.78, 4.75, 7.04], [3.13, 10.66, 2.46], [4.46, 1.99, 3.21], [8.43, 1.58, 9.63], [9.13, 8.67, 3.6], [2.5, 0.63, 10.7], [10.26, 3.41, 2.98], [5.2, 1.78, 8.74], [0.48, 7.03, 3.03], [8.74, 9.66, 8.67], [4.62, 7.51, 9.11], [5.06, 0.74, 0.75], [0.1, 10.26, 9.72], [3.13, 5.95, 7.18], [4.36, 10.01, 9.45], [1.13, 7.61, 5.8], [1.69, 8.41, 8.34], [2.34, 6.14, 10.02], [8.43, 4.97, 9.64], [1.41, 1.37, 5.38], [0.22, 4.67, 9.55], [2.8, 8.58, 0.48], [0.74, 9.63, 2.26], [6.52, 5.17, 1.84], [9.1, 6.08, 1.03]], "Sn": [[10.29, 7.66, 4.83], [9.13, 10.71, 10.45], [4.98, 3.81, 8.45], [6.47, 1.61, 10.4], [3.84, 5.9, 3.58], [0.01, 2.49, 1.32], [7.76, 4.42, 0.58], [7.92, 9.69, 6.81], [0.42, 5.01, 3.1], [1.59, 0.3, 3.69], [7.81, 6.47, 8.55], [5.26, 3.63, 2.07], [6.09, 9.08, 9.43], [9.82, 3.1, 9.21], [10.58, 8.82, 8.27], [4.43, 0.17, 7.75], [4.81, 7.07, 7.13]], "W": [[4.96, 2.36, 5.03], [1.59, 8.14, 1.75], [6.93, 9.25, 3.48], [3.4, 1.09, 1.23], [10.59, 1.11, 6.06], [9.1, 4.39, 6.02]]}}, "density": {"method": "The volume that VASP's r²SCAN+rVV10 gave after the learned potential's quench.", "known_error": "It was 4% from the measured density (root mean square) in 45 oxide glasses and dense films.", "g_per_cm3": 6.28}, "thermal_conductivity": {"method": "Calculated by the harmonic theory of Allen and Feldman, in r²SCAN+rVV10 without spin, by our plane-wave PAW DFT code. That relaxed the cell's atoms again at its volume, to 0.003 eV/Å, and found its force constants by perturbation theory, at 500 eV and Γ. They were interpolated to 4×4×4 wavevectors, with the long-ranged forces of the Born charges. A mode's diffusivity sums its couplings to the others by the heat flux, and we gave that sum's delta function a Gaussian's standard deviation of 1.1 meV, which is four spacings of the lower half of the modes. The modes have Bose–Einstein statistics, and the structure is frozen at every temperature. Anharmonicity, the long free paths of sound waves, any electrons' heat and a film's interfaces are left out.", "known_error": "It usually reads low, and it failed its check on films. For about 55 bulk oxide glasses at room temperature, it gave a median 0.8 of the measured value, and 0.65 to 1.1 for eight in ten. About a quarter of those were measured as diffusivities, which we multiplied by our own heat capacities. For 19 oxide and nitride films the median was 0.8 too, but that range was 0.5 to 1.6, and it predicted the changes between one laboratory's films no better than assuming none. In–Zn and In–Ga–Zn oxides read 0.45 to 0.75, and no oxide of Hf or Zr could be checked. Other temperatures are nearly unchecked, and the cold values can be much lower still, as Si₃N₄'s was at 100 K.", "at_300_k_w_per_m_k": 0.721, "along_x_y_and_z_at_300_k_w_per_m_k": [0.671, 0.693, 0.799], "by_temperature_w_per_m_k": {"100 K": 0.386, "150 K": 0.517, "200 K": 0.609, "250 K": 0.675, "300 K": 0.721, "400 K": 0.78, "500 K": 0.812, "600 K": 0.832}}, "dielectric_response": {"method": "Perturbation theory in r²SCAN+rVV10 by our DFT code, on a shifted 2×2×2 mesh, with the ions' part from the harmonic modes at Γ. One soft mode can dominate that part in a cell.", "known_error": "These weren't themselves checked against measurements. In 356 oxide cells both constants were a median 2% above those of a method in VASP, whose static constant erred by about 25% against measured oxides. That one was 1.6 to 1.8 times too high for five of nine films with much La or Zr, and only 0.4 to 0.6 of the four highest measured constants, those of Nb₂O₅, SrTa₂O₆, LaLuO₃ and a bismuth borate.", "electronic_dielectric_constant": 4.01, "static_dielectric_constant": 13.4, "mean_born_charges_e": {"Ga": 3.23, "O": -2.04, "Sn": 4.14, "W": 5.63}}, "run_times": ["r²SCAN+rVV10 relaxation, perturbation theory with a field and Allen–Feldman sums in our DFT code (100 atoms): 592 s on 16 vCPUs (AMD EPYC)."]}